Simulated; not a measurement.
{"formula": "PbZn2Br6", "space_group": "C2/c", "property": "electric field gradients and quadrupole couplings", "method": {"name": "r²SCAN+rVV10", "program": "dft", "known_error": "In our tests on 74 crystals, 83 quadrupole couplings of various elements lay typically 10% from the measured ones, and within 25% four times in five, though small ones can be far off."}, "notes": ["The gradients are for atoms at rest. Vzz is the tensor's principal value of largest size. A coupling is the size of eQVzz/h, for the isotope's tabulated quadrupole moment Q (Stone, IAEA, INDC(NDS)-0833, 2021). A site's number counts its element's sites in the structure's order.", "Spin–orbit coupling is left out, which can move the gradients at and beside Pb. In our tests it moved some heavy elements' by next to nothing, and Bi's in Bi₂Se₃ by over half.", "We haven't compared a gradient at Pb with measurement, so the known error doesn't cover it.", "The remaining notes are on the crystal's structure and ground state.", "Without spin–orbit coupling, the gap in r²SCAN+rVV10 of a halide of Tl or Pb is typically about 10% too narrow.", "With spin–orbit coupling a gap in r²SCAN+rVV10 is usually too narrow, so it needn't be nearer the real one than the gap without."], "caution": "Some of these results are doubtful; see the notes after them.", "values": {"sites": {"Pb": {"Vzz_1e21_V_per_m2": 6.95, "asymmetry": 0.46}, "Zn": {"Vzz_1e21_V_per_m2": 1.01, "asymmetry": 0.49, "isotope": "67Zn", "quadrupole_coupling_size_MHz": 2.99, "highest_NQR_line_MHz": 0.859}, "Br1": {"Vzz_1e21_V_per_m2": 19.3, "asymmetry": 0.61, "Vzz_axis": "towards a neighbouring Zn", "isotope": "79Br", "quadrupole_coupling_size_MHz": 144, "highest_NQR_line_MHz": 76.3}, "Br2": {"Vzz_1e21_V_per_m2": 24.2, "asymmetry": 0.82, "Vzz_axis": "at 19° to its shortest bond (to Zn)", "isotope": "79Br", "quadrupole_coupling_size_MHz": 180, "highest_NQR_line_MHz": 99.9}, "Br3": {"Vzz_1e21_V_per_m2": -26.7, "asymmetry": 0.76, "Vzz_axis": "at 90° to its shortest bond (to Zn)", "isotope": "79Br", "quadrupole_coupling_size_MHz": 199, "highest_NQR_line_MHz": 109}}}, "structure": {"cell": {"a": 13.358, "b": 12.459, "c": 6.872, "beta": 100.67}, "sites": [["Pb", "4e", 0, 0.1198, 0.25], ["Zn", "8f", 0.1887, 0.4247, 0.3021], ["Br", "8f", 0.1265, 0.0867, 0.6605], ["Br", "8f", 0.1286, 0.2729, 0.0997], ["Br", "8f", 0.1328, 0.4143, 0.6151]], "relaxed_in": "r²SCAN+rVV10", "starting_structure": "a calculated one from the Alexandria database"}, "ground_state": {"method": "r²SCAN+rVV10", "program": "dft", "energy_above_hull_meV_per_atom": 34, "magnetic_order": "none"}, "notes_on_the_results": {"notes": ["By Löwdin's projections, Br1's p orbital along the axis of Vzz holds 1.76 electrons, and the two across it 1.87 each on average; Br2's p orbital along the axis of Vzz holds 1.72 electrons, and the two across it 1.89 each on average; Br3's p orbital along the axis of Vzz holds 1.98 electrons, and the two across it 1.80 each on average. These counts move charge from anions to cations, so they compare only between sites with like neighbours, and to about 0.03 electron. In our tests an imbalance of under 0.2 electron followed the gradient poorly.", "Where the asymmetry is near 1, Vzz's sign and axis say little."]}, "run_times": {"this_property": ["r²SCAN+rVV10 single point with electric field gradients (18 atoms, 75 k-points): 18 s on 16 vCPUs (Intel Xeon).", "r²SCAN+rVV10 single point (18 atoms, 75 k-points): 18 s on 16 vCPUs (Intel Xeon).", "Together these used 9.6 vCPU-minutes."]}}